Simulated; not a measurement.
{"formula": "NbRh3", "space_group": "Pm-3m", "property": "phonon-limited electrical resistivity", "method": {"name": "Harmonic phonons and their coupling to the electrons by linear response in r²SCAN, without spin–orbit coupling, and then the Boltzmann equation, whose result our own script scales to the converged plasma energy", "program": "dft", "known_error": "In our tests it gave 0.35 to 1.6 times the measured resistivities of 37 compounds, and typically 0.85 times."}, "notes": ["The mesh of phonons stands for a supercell 12 Å wide. The electrons' smearing of 0.4 eV, with which the phonons were calculated, can hide a weak charge-density wave. For the sums over the Fermi surface, the phonons and their coupling were interpolated onto a much denser mesh.", "The wire is a square one along an edge of the cubic cell, whose walls scatter every electron diffusely. Wires in other directions may differ: in our two tests on cubic metals, they gave up to 7% more in NiAl, and about twice as much in ReO₃.", "In our tests on 20 superconductors, λ in r²SCAN was typically 1.5 times the value inferred from experiment.", "The remaining notes are on the crystal's structure and ground state.", "A real form can lie above another if it is made at high pressure or temperature. DFT can also misrank two forms, as r²SCAN puts rutile above anatase, and hcp Co above bcc."], "caution": "Some of these results are doubtful; see the notes after them.", "structure": {"cell": {"a": 3.866}, "sites": [["Nb", "1a", 0, 0, 0], ["Rh", "3c", 0, 0.5, 0.5]], "relaxed_in": "r²SCAN", "starting_structure": "a measured one from the Crystallography Open Database"}, "values": {"resistivity_300K_microohm_cm": 8.6, "resistivity_rise_300K_percent_per_K": 0.37, "resistivity_77K_microohm_cm": 1.1, "resistivity_of_8nm_wire_along_best_of_three_axes_300K_microohm_cm": 20, "current_weighted_mean_free_path_300K_nm": 13, "drude_lifetime_300K_fs": 17, "electronic_thermal_conductivity_by_wiedemann_franz_300K_W_per_m_K": 86, "plasma_energy_eV": 5.8, "root_mean_square_fermi_speed_1e6_m_per_s": 0.61, "states_of_both_spins_at_fermi_level_per_eV_per_atom": 0.5, "electron_phonon_coupling_lambda": 0.26, "transport_electron_phonon_coupling": 0.25, "phonon_energy_below_which_half_of_the_transport_coupling_lies_meV": 21, "phonon_energy_below_which_half_of_the_resistivity_at_77K_lies_meV": 20}, "ground_state": {"method": "r²SCAN", "program": "dft", "energy_above_hull_meV_per_atom": 7, "magnetic_order": "none"}, "notes_on_the_results": {"notes": ["In μΩ cm, the resistivity is 1207 times the transport coupling, λ_tr, over the square of the plasma energy in eV, times 0.94 for how fully 300 K excites the phonons, and times 0.98 for the rest: the current favours the states that scatter least, and the bands change within kT of the Fermi level. The rise with temperature and the value at 77 K are by Ziman's formula, which at 77 K lay 10 to 80% above the full Boltzmann equation in our tests.", "The mean free path isn't scaled to the converged plasma energy, and its convergence with the mesh for the Fermi surface wasn't checked. With an eighth of the points on the mesh for the Fermi surface, the resistivity comes out within 1%, and the wire's differs by under 1%. The full mesh's density of states is within 3% of the converged one. The phonons' own mesh wasn't refined. The phonons were calculated directly at none of the wavevectors that would double the primitive cell, so an instability there could be missed.", "The remaining notes are on the crystal's structure and ground state.", "The crystal lies 7 meV per atom above another structure of this formula, one from the Materials Project in space group P6_3/mmc."]}, "run_times": {"this_property": ["r²SCAN single point (4 atoms, 256 k-points): 5 s on 4 vCPUs (AMD EPYC).", "r²SCAN relaxation, 2 runs (4 atoms, 3 steps): 7 s (686 k-points) and 11 s (3,456 k-points) on 4 vCPUs (AMD EPYC).", "r²SCAN DFPT electron–phonon coupling with its ground state, Boltzmann resistivity and Eliashberg equations (4 atoms, 9×9×9 k-mesh, 3×3×3 q-mesh, 26×26×26 fine k- and q-mesh): 7.8 min on 16 vCPUs (AMD EPYC).", "Together these used 2.1 vCPU-hours."]}}